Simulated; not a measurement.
{"formula": "Ti8Nb6Al", "space_group": "R-3", "property": "relaxed structure and formation energy", "method": {"name": "r²SCAN", "program": "dft", "known_error": "On alloys and other crystals with few anions or none in our tests, it missed measured formation enthalpies by 0.05 eV per atom and volumes by 1.5% on average. Its competing phases and elements may have used any of our builds. Put on one zero, their energies agreed within 0.13 meV per atom in nine of ten, but about one magnetic run in fifty ended in another state."}, "notes": ["A learned potential took the relaxation's first steps, and DFT finished it. No distortion of lower symmetry was looked for, except any that an order of spins or orbitals brings, so the crystal may be unstable against one.", "The hull is built from a list of measured and predicted phases of these elements, in the same method. Most of those were relaxed by a learned potential and then loosely by DFT, which in a few left the potential's cell as it was.", "In our tests the cohesive energies of 22 transition metals missed by 0.4 eV per atom on average, and a compound carries its elements' errors in proportion.", "The states at the Fermi level are averaged over about 0.1 eV.", "A label such as Ti1 counts that element's sites, in the structure's order.", "The formation energy is relative to ω-Ti (lower in r²SCAN than its usual form), bcc Nb and fcc Al.", "Our list of phases has no other structure of this formula, so none was compared."], "caution": "Some of these results are doubtful; see the notes after them.", "structure": {"cell": {"a": 7.387, "c": 16.62}, "sites": [["Ti", "6c", 0, 0, 0.4197], ["Ti", "18f", 0.0549, 0.2602, 0.1298], ["Nb", "18f", 0.0101, 0.7674, 0.7086], ["Al", "3a", 0, 0, 0]], "relaxed_in": "r²SCAN", "before_relaxation": {"source": "a calculated one from the Alexandria database", "space_group": "R-3", "cell": {"a": 7.386, "c": 16.722}, "sites": [["Ti", "6c", 0, 0, 0.4198], ["Ti", "18f", 0.0557, 0.2608, 0.1297], ["Nb", "18f", 0.0111, 0.7679, 0.7092], ["Al", "3a", 0, 0, 0]]}}, "values": {"formation_energy_eV_per_atom": -0.002, "energy_above_hull_meV_per_atom": 78, "cohesive_energy_eV_per_atom": 5.31, "band_gap_eV": 0.0, "states_at_fermi_level_per_eV_per_atom": 0.93, "unenhanced_sommerfeld_coefficient_mJ_per_K2_per_mol_of_atoms": 2.18, "density_g_per_cm3": 6.14, "volume_Å3_per_atom": 17.46, "magnetic_order": "antiferromagnetic", "kind_of_order_is_decided_in_this_method": false, "net_moment_μB_per_formula_unit": 0.0, "dimensions_of_bonding": 3, "is_polar": false, "nearest_neighbours_Å": {"Nb–Nb": 2.66, "Ti–Ti": 2.67, "Ti–Nb": 2.72, "Ti–Al": 2.78}, "neighbours": {"Ti1": "7 Ti (1 at 2.67, 3 at 2.76 and 3 at 3.30 Å) and 6 Nb (3 at 2.76 and 3 at 3.02 Å)", "Ti2": "5 Nb at 2.72 to 3.40 Å, 7 Ti at 2.76 to 3.30 Å and 1 Al at 2.78 Å", "Nb": "5 Nb (1 at 2.66, 2 at 3.04 and 2 at 3.16 Å), 7 Ti at 2.72 to 3.40 Å and 1 Al at 2.92 Å", "Al": "6 Ti at 2.78 Å and 6 Nb at 2.92 Å [icosahedron]"}, "lowest_mixture_of_other_formulas": [{"formula": "Ti", "share_of_atoms": 0.4}, {"formula": "Nb", "share_of_atoms": 0.333}, {"formula": "Ti2NbAl", "space_group": "Cmcm", "share_of_atoms": 0.267, "formation_energy_eV_per_atom": -0.3, "structure_is_from": "the Materials Project"}], "energy_above_that_mixture_meV_per_atom": 78}, "notes_on_the_results": {"notes": ["The magnetic order is undecided, since the lowest states are too close to rank with confidence. Only some starts reach its moments, and DFT often gives such a metal moments that the real one lacks, so this one's may not be real."]}, "run_times": {"relaxation_and_ground_state": ["The learned potential PET-MAD, first guess at the structure, which DFT may not use (15 atoms): 11 s on 4 vCPUs (AMD EPYC).", "r²SCAN single point, 3 runs (15 atoms): from 9 s (5×5×5 k-mesh, light settings) to 22 s (50 k-points, spin-polarised) on 4 vCPUs (AMD EPYC), summing to 42 s.", "r²SCAN single point, 22 runs: from 7 s (15 atoms, 5×5×5 k-mesh, spin-polarised, light settings) to 56 s (30 atoms, 200 k-points, spin-polarised) on 16 vCPUs, summing to 7.2 min.", "r²SCAN relaxation (15 atoms, 162 k-points, 6 steps): 11 s on 16 vCPUs (AMD EPYC).", "r²SCAN single point with band energies (30 atoms, 200 k-points, bands at 98 k-points, spin-polarised): 86 s on 16 vCPUs (AMD EPYC).", "Together these used 2.4 vCPU-hours."]}}